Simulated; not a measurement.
{"formula": "BaDyFe2O5", "space_group": "Pmma", "property": "electronic permittivity and Born charges", "method": {"name": "HSE06 perturbation theory, with the ions held, on the structure from r²SCAN+U (U = 2.5 eV on Fe), in its magnetic order", "program": "our DFT code", "known_error": "In our tests of HSE06 on 15 magnetic insulators, beside four in which it gave no value or didn't finish, the electronic permittivity was typically 6% from the measured one, and no crystal's mean error was much over 10%, except in two compounds of Eu, whose values were 20 and 51% too high, but no tested crystal had 4f in the core."}, "notes": ["The indices and the reflectance, at normal incidence, hold well below the gap and above the vibrations, and the polarisability is by Clausius and Mossotti's relation. A single permittivity is a mean over directions, and the single index and the reflectance follow from the mean electronic permittivity. The principal indices are listed lowest first, and the birefringence is their spread.", "Tensors have x along a and y in the plane of a and b, and a Born tensor is that of the atom at its site's listed position, with a row for each direction of the field. An element's sites are numbered in the structure's order.", "The structure's stability wasn't tested in HSE06.", "The remaining notes are on the crystal's structure and ground state.", "Dy is calculated as trivalent, with its 4f electrons held in the core, so their moment and levels are left out. Its PAW file is pslibrary's, regenerated with an added f projector that was set by agreement with VASP.", "In our tests on oxides, the gap in r²SCAN with a U missed measured ones by 0.5 eV on average, and was about as often too wide as too narrow.", "r²SCAN+U can choose the wrong magnetic order, or give one to a crystal that really has none."], "caution": "Some of these results are doubtful; see the notes after them.", "structure": {"cell": {"a": 8.059, "b": 3.843, "c": 7.56}, "sites": [["Ba", "2a", 0, 0, 0], ["Dy", "2c", 0, 0, 0.5], ["Fe", "2f", 0.25, 0.5, 0.2554], ["Fe", "2f", 0.25, 0.5, 0.7306], ["O", "2e", 0.25, 0, 0.315], ["O", "2e", 0.25, 0, 0.6771], ["O", "2f", 0.25, 0.5, 0.0051], ["O", "4j", 0.0126, 0.5, 0.313]], "relaxed_in": "r²SCAN+U (U = 2.5 eV on Fe)", "starting_structure": "a measured one from the Crystallography Open Database"}, "values": {"electronic_permittivity": 4.76, "refractive_index": 2.18, "principal_refractive_indices": [2.126, 2.185, 2.233], "birefringence": 0.108, "reflectance_below_the_gap": 0.138, "electronic_polarisability_Å3_per_formula_unit": 15.5, "electronic_permittivity_tensor": [[4.99, 0, 0], [0, 4.77, 0], [0, 0, 4.52]], "born_charges_e": [{"site": "Ba", "mean": 2.79, "tensor": [[2.9, 0, 0.13], [0, 2.84, 0], [0.28, 0, 2.62]]}, {"site": "Dy", "mean": 4.1, "tensor": [[4.06, 0, -0.18], [0, 3.95, 0], [0.05, 0, 4.3]]}, {"site": "Fe1", "mean": 3.32, "tensor": [[3.66, 0, 0], [0, 3.81, 0], [0, 0, 2.49]]}, {"site": "Fe2", "mean": 2.24, "tensor": [[2.57, 0, 0], [0, 2.75, 0], [0, 0, 1.41]]}, {"site": "O1", "mean": -2.51, "tensor": [[-2.22, 0, 0], [0, -3.44, 0], [0, 0, -1.85]]}, {"site": "O2", "mean": -2.41, "tensor": [[-2.35, 0, 0], [0, -2.92, 0], [0, 0, -1.95]]}, {"site": "O3", "mean": -2.37, "tensor": [[-2.19, 0, 0], [0, -1.98, 0], [0, 0, -2.95]]}, {"site": "O4", "mean": -2.58, "tensor": [[-3.22, 0, 0.4], [0, -2.5, 0], [0.15, 0, -2.03]]}]}, "ground_state": {"method": "r²SCAN+U", "program": "our DFT code", "energy_above_hull_meV_per_atom": 16, "magnetic_order_without_4f_moments": "antiferromagnetic"}, "notes_on_the_results": {"notes": ["Where the gap without exact exchange is narrow or closed, as it is here, HSE06's electronic permittivity can be far off.", "The remaining notes are on the crystal's structure and ground state.", "The lowest calculated mixture of competing phases rests on the fitted energy of Fe, with which that metal's compounds are usually off by 0.1 eV for each of its atoms, and seldom by over 0.3. Alloys and other metal-rich compounds of Fe are left out in r²SCAN+U, and one of them might lower the mixture."]}, "run_times": {"this_property": ["Our DFT code, HSE06 single point (36 atoms, 3×3×3 k-mesh, spin-polarised): 14 min on 16 vCPUs (Intel Xeon).", "Our DFT code, HSE06 DFPT permittivity and Born charges with their ground state (36 atoms, 3×3×3 k-mesh, spin-polarised): 2.8 h on 32 vCPUs (Intel Xeon).", "Together these used 94 vCPU-hours."]}}